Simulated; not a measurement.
{"formula": "Ni4ZnB", "space_group": "Immm", "property": "electric field gradients and quadrupole couplings", "method": {"name": "r²SCAN", "program": "our DFT code", "known_error": "In our tests on 74 crystals, 83 quadrupole couplings of various elements lay typically 10% from the measured ones, and within 25% four times in five, though small ones can be far off."}, "notes": ["The gradients are for atoms at rest. Vzz is the tensor's principal value of largest size. A coupling is the size of eQVzz/h, for the isotope's tabulated quadrupole moment Q (Stone, IAEA, INDC(NDS)-0833, 2021). A site's number counts its element's sites in the structure's order."], "caution": "Some of these results are doubtful; see the notes after them.", "structure": {"cell": {"a": 4.272, "b": 5.155, "c": 11.093}, "sites": [["Ni", "4g", 0, 0.2807, 0], ["Ni", "4i", 0, 0, 0.1777], ["Ni", "8l", 0, 0.2411, 0.3814], ["Zn", "4j", 0.5, 0, 0.3038], ["B", "4e", 0.2985, 0, 0]], "relaxed_in": "r²SCAN", "starting_structure": "a calculated one from the Alexandria database"}, "values": {"sites": {"Ni1": {"Vzz_1e21_V_per_m2": -2.29, "asymmetry": 0.82, "isotope": "61Ni", "quadrupole_coupling_size_MHz": 8.98, "highest_NQR_line_MHz": 4.97}, "Ni2": {"Vzz_1e21_V_per_m2": -0.98, "asymmetry": 0.33, "isotope": "61Ni", "quadrupole_coupling_size_MHz": 3.84, "highest_NQR_line_MHz": 1.95}, "Ni3": {"Vzz_1e21_V_per_m2": 1.02, "asymmetry": 0.92, "isotope": "61Ni", "quadrupole_coupling_size_MHz": 4.01, "highest_NQR_line_MHz": 2.27}, "Zn": {"Vzz_1e21_V_per_m2": -2.09, "asymmetry": 0.02, "isotope": "67Zn", "quadrupole_coupling_size_MHz": 6.17, "highest_NQR_line_MHz": 1.85}, "B": {"Vzz_1e21_V_per_m2": 0.44, "asymmetry": 0.26, "Vzz_axis": "along c", "isotope": "11B", "quadrupole_coupling_size_MHz": 0.428, "highest_NQR_line_MHz": 0.216}}}, "ground_state": {"method": "r²SCAN", "program": "our DFT code", "energy_above_hull_meV_per_atom": 96, "magnetic_order": "none"}, "notes_on_the_results": {"notes": ["By Löwdin's projections, B's p orbital along the axis of Vzz holds 0.98 electrons, and the two across it 0.95 each on average. These counts move charge from anions to cations, so they compare only between sites with like neighbours, and to about 0.03 electron. In our tests an imbalance of under 0.2 electron followed the gradient poorly.", "The gradient at Ni1, Ni2 and Ni3 is less sure than the known error says. In our repeats of gradients over 0.3 × 10²¹ V/m² that passed our other checks, our DFT code's and VASP's sizes differed by over a quarter at 17 of 48 sites of Ni and 12 of 44 of Ir, against 4% of all others.", "At Ni1, Ni2, Ni3 and Zn, a coarser mesh of k-points may change the gradient by up to a quarter, or by 0.04 × 10²¹ V/m² where it is small.", "Where the asymmetry is near 1, Vzz's sign and axis say little."]}, "run_times": {"this_property": ["Our DFT code, r²SCAN single point with electric field gradients, 2 runs (12 atoms): 23 s (2,000 k-points) and 40 s (768 k-points) on 16 vCPUs.", "Our DFT code, r²SCAN single point (12 atoms, 768 k-points): 16 s on 16 vCPUs (AMD EPYC).", "Together these used 21 vCPU-minutes."]}}